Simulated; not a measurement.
{"formula": "Fr2TlVF6", "space_group": "R-3m", "property": "magnetic ordering temperature, exchange couplings and magnons", "method": {"name": "r²SCAN+U (U = 1 eV on V) fit to collinear orders' energies, with a classical Monte Carlo", "program": "The DFT code and UppASD 6.0.2", "known_error": "On oxides and fluorides with a U it was mostly too low, and came within a quarter of the measured ordering temperature for 7 of 9 in our first test but only 1 of 11 in a second, where it gave 0.1 to 2 times the measured one, and it was far too high for a ferromagnetic iodide."}, "notes": ["These values belong to the calculated collinear order, which may well not be the real one, and another order would have others.", "The couplings are from the energies of collinear orders, with the relaxed crystal held. 12 runs were made, in cells of up to 40 atoms. The k-meshes have 12 to 36 points.", "The values leave out spin–orbit coupling.", "The remaining notes are on the crystal's structure and ground state.", "Nearly all the compounds of Fr from which the hull is built are copies of like elements' compounds, so a missing competing phase is likelier than usual.", "In our tests on five chlorides and bromides, the gap in r²SCAN with a U was up to 1.5 eV too narrow. We have tested no fluoride, whose gap may be several eV too narrow.", "r²SCAN+U can choose the wrong magnetic order, or give one to a crystal that really has none.", "With a U, an order of the d orbitals can distort a crystal far more than it really does."], "caution": "The crystal's structure or ground state is in some doubt; see the notes after the results.", "values": {"curie_temperature_K": null}, "structure": {"cell": {"a": 6.571, "c": 16.182}, "sites": [["Fr", "6c", 0, 0, 0.2492], ["Tl", "3a", 0, 0, 0], ["V", "3b", 0, 0, 0.5], ["F", "18h", 0.14, 0.86, 0.5698]], "relaxed_in": "r²SCAN+U (U = 1 eV on V)", "starting_structure": "a guess, made by putting other elements into another crystal's structure, with its cell estimated from like compounds, by learned potentials and a fit to DFT's volumes"}, "ground_state": {"method": "r²SCAN+U", "program": "dft", "energy_above_hull_meV_per_atom": 0, "magnetic_order": "ferromagnetic", "kind_of_order_is_decided_in_this_method": false}, "notes_on_the_results": {"notes": ["They are fitted to E = −Σ J e·e over pairs of unit vectors, so a positive J favours parallel spins. There are 3 couplings, out to 9.3 Å, which take in those of longer bonds. The fit misses the energies by 0.00 meV per spin, where those energies span 0.07 meV per spin. The spins are V 2.0 μB, by the orders' net moments.", "No coupling reaches 0.01 meV, so its spins are as good as free, and there are no values.", "The remaining notes are on the crystal's structure and ground state.", "The crystal's structure is within 0.1 Å of space group Fm-3m.", "The crystal's relaxation began in space group Fm-3m with 10 atoms in the primitive cell, and didn't keep that symmetry.", "The magnetic order is undecided, since the lowest states are too close to rank with confidence."]}, "run_times": {"this_property": ["r²SCAN+U single point, 6 runs (20 atoms, spin-polarised): from 47 s to 79 s (both of those: 24 k-points) on 4 vCPUs (Intel Xeon), summing to 6.0 min.", "r²SCAN+U single point, 6 runs (40 atoms, spin-polarised): from 39 s to 1.8 min (both of those: 12 k-points) on 16 vCPUs (Intel Xeon), summing to 5.8 min.", "Together these used 2.0 vCPU-hours."]}}